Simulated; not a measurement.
{"formula": "K3MgBr6", "space_group": "Cmc2_1", "property": "orbital make-up of the electronic states", "method": {"name": "r²SCAN+rVV10, with Löwdin's projections of the states", "program": "our DFT code", "known_error": "In our tests on 61 crystals, our DFT code and VASP agreed within 0.05 eV on a centre and 1 point on a share nine times in ten, but another choice of orbitals often changes a share by 10 to 60% of itself, and typically moves a centre by 0.1 eV, or by 0.3 for an early metal's d and 0.7 for a metal's p."}, "notes": ["Our DFT code projects the states on free atoms' orbitals, made orthogonal by Löwdin's method, and our own script averages over energy, so counts and shares are approximate.", "A shell's centre is the mean energy of the middle 80% of its filled states, over all its element's atoms, and its marks are the means around their 10% and 90% points. Its count includes its share of the bonds, so a formally empty shell has one too.", "Energies are from the Fermi level, and states are counted down to −17 eV. A shell may have gaps between its marks, so its centre is a mean and needn't be a level. Weight in a distant band can pull a mark far out, and the centre too.", "Densities of states are of both spins, and are converged to about 5%, except beside narrow peaks and in dips. Those at the Fermi level are averaged over about 0.1 eV, so beside a steep edge they take in its tail.", "The empty d shell of K isn't projected on, though those of Ca, Sr and Ba are. So the other atoms' figures take in part of that weight, and can read up to about a fifth higher than they would beside one of those three.", "The rest of the states lies in shells that aren't named, such as most elements' outer s, or in no orbital, as between the atoms. Most metals' empty p shells aren't projected on, so their neighbours' counts and shares take in part of that weight.", "These states are calculated without spin–orbit coupling, which would split Br 4p."], "caution": "The crystal's structure or ground state is in some doubt; see the notes after the results.", "values": {"filled_shells": {"K 3p": {"electrons_per_atom": 6.0, "centre_eV": -12.33, "lower_mark_eV": -12.4, "upper_mark_eV": -12.2}, "Br 4p": {"electrons_per_atom": 5.6, "centre_eV": -1.53, "lower_mark_eV": -2.7, "upper_mark_eV": -0.7}}, "states_at_the_fermi_level_per_eV_per_atom": 0.062, "mean_states_per_eV_per_atom_in_ranges_from_the_fermi_level": {"−1.5 to 0 eV": 1.19, "−0.3 to 0 eV": 0.094, "0 to 0.3 eV": 0.063, "0 to 1.5 eV": 0.067}, "shares_at_the_fermi_level_percent": {"Br 4p": 98, "the rest": 2}, "states_at_the_fermi_level_per_eV_per_atom_of_its_element": {"Br 4p": 0.1}}, "structure": {"cell": {"a": 13.518, "b": 17.399, "c": 6.148}, "sites": [["K", "4a", 0, 0.1196, 0], ["K", "8b", 0.1806, 0.388, 0.0316], ["Mg", "4a", 0, 0.2959, 0.5995], ["Br", "4a", 0, 0.2887, 0.1997], ["Br", "4a", 0, 0.4353, 0.6913], ["Br", "8b", 0.1542, 0.2308, 0.7204], ["Br", "8b", 0.1573, 0.0036, 0.269]], "relaxed_in": "r²SCAN+rVV10", "starting_structure": "a calculated one from the Alexandria database"}, "ground_state": {"method": "r²SCAN+rVV10", "program": "our DFT code", "energy_above_hull_meV_per_atom": 95, "magnetic_order": "none"}, "notes_on_the_results": {"notes": ["Within 1.5 eV of the Fermi level the density of states, per eV and atom and averaged over about 0.1 eV, is highest (2.06) at −1.45 eV. It stays above half of that from −1.68 to −0.73 eV, which reaches beyond those 1.5 eV. Within 1.5 eV of the Fermi level it is lowest (0.000) at the upper end of that range.", "The remaining notes are on the crystal's structure and ground state.", "In our runs, under 1% of the halogen-rich crystals that began from a measured structure were metals without moments. So the real crystal may distort, split its valences or take moments, and have a gap, though HSE06 seldom opened one in such a metal's own structure."]}, "run_times": {"this_property": ["Our DFT code, r²SCAN+rVV10 single point with density of states (20 atoms, 96 k-points, 396-point k-mesh for the density of states): 3.0 min on 16 vCPUs (Intel Xeon)."]}}